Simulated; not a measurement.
{"formula": "InP", "space_group": "F-43m", "property": "a dopant's or impurity's charge states, levels and formation energy", "of": {"defect": "Se on P's site"}, "series": ["Guests on P's site in InP (F-43m)", "Se on P's site in different crystals"], "results": {"r²SCAN+rVV10": {"method": {"name": "r²SCAN+rVV10 supercell at one k-point, searched from several starting structures in PBEsol, corrected for its size, and set against HSE06's band edges, with the energies of the states that are stable or nearly so from a larger supercell of 128 atoms at four k-points", "program": "VASP 6.6.1 for the supercells and the alignment of the band edges, and our DFT code for the host's permittivities, gap in HSE06 and competing phases, with our own scripts for the search, the relaxations and the size correction", "known_error": "As it's run here, 16 levels of single donors were 0.12 eV from measured ones on average, or 39% of their mean depth. It gave no value for 4 more, which may be the harder ones. The tests of the method as it's run here weren't blind: the calculation, and our rules for which values count, were refined after results on those cases had been seen, though nothing was fitted to them. With earlier builds and no larger supercell, a blind test missed our pass mark on 20 donors, whose depths were 0.15 eV from measured ones on average (75% of the mean depth). Formation energies were checked only for 8 interstitial 3d metals in Si, and were 0.43 eV (16%) from measured ones on average, and mostly too low.", "formation_energies": "They are VASP's, all lowered by 0.01 eV, which is our DFT code's difference from it on single points at a charge of +1, each with its own elements. That is because VASP's PAW files here are lighter."}, "values": {"host_band_gap_in_HSE06_eV": 1.42, "stable_charges": [1, 0], "transition_levels": [{"charges": "+1/0", "rests_on": "a hydrogen-like model with r²SCAN's band mass", "above_valence_band_eV": 1.41, "below_conduction_band_eV": 0.01, "kind": "shallow donor"}], "formation_energy_with_fermi_level_at_valence_band_top_eV": {"+1": -0.8, "0": 0.61}, "formation_energy_with_fermi_level_in_mid_gap_eV": -0.09, "growth_for_these_energies": {"favours_the_defect": "most", "chemical_potentials_from_elements_at_0_K_eV": {"Se": -1.31, "P": -0.71}, "in_equilibrium_with": ["solid InSe from the Materials Project"]}}, "bader_charges": {"method": "Bader's partition of r²SCAN+rVV10's density in our DFT code, on VASP's structures and spins, in units of e. They are usually much smaller than formal charges.", "by_the_cell's_charge": {"+1": {"guest": -0.87, "atom_that_it_replaces": -0.97, "nearest_neighbours": [{"element": "In", "count": 4, "mean_charge": 1.01, "in_the_perfect_crystal": 0.97}]}}}, "second_code": {"method": "Our DFT code repeated the stable states in r²SCAN+rVV10 as single points on VASP's structures and spins, with its own PAW files and its own energies of the elements. It then searched each for a lower electronic state, with the spin free and the atoms held. The structures, the band edges, any change in a larger supercell and any hydrogen-like estimate are taken from the first calculation, so those aren't checked.", "formation_energy_from_the_elements_in_mid_gap": {"VASP_eV": -0.69, "dft_eV": -0.69, "difference_as_percent": -0.9}, "search_by_charge": {"+1": "It found no state more than 0.05 eV lower."}}}, "HSE06": {"method": {"name": "HSE06 supercell at one k-point, with the atoms relaxed from where r²SCAN+rVV10 left them after a search in PBEsol, and corrected for its size, with r²SCAN+rVV10's changes of energy in a larger supercell of 128 atoms at four k-points", "program": "Our DFT code, after the semilocal runs in VASP 6.6.1, with our own scripts for the search, the relaxations and the size correction", "known_error": "As it's run here, 19 levels of single donors were 0.10 eV from measured ones on average, or 32% of their mean depth. It gave no value for 1 more, which may be the harder ones. The tests of the method as it's run here weren't blind: the calculation, and our rules for which values count, were refined after results on those cases had been seen, though nothing was fitted to them. With an earlier build of VASP, no larger supercell and the atoms held, a blind test missed our pass mark on 20 donors, whose depths were 0.13 eV from measured ones on average (59% of the mean depth)."}, "values": {"host_band_gap_eV": 1.42, "stable_charges": [1, 0], "transition_levels": [{"charges": "+1/0", "rests_on": "a hydrogen-like model with r²SCAN's band mass", "above_valence_band_eV": 1.42, "below_conduction_band_eV": 0.0, "kind": "shallow donor"}]}}, "DD-RSH-CAM": {"method": {"name": "DD-RSH-CAM supercell at one k-point, with the atoms relaxed from where r²SCAN+rVV10 left them after a search in PBEsol, and corrected for its size, with r²SCAN+rVV10's changes of energy in a larger supercell of 128 atoms at four k-points", "program": "Our DFT code, after the semilocal runs in VASP 6.6.1, with our own scripts for the search, the relaxations and the size correction", "known_error": "As it's run here, 20 levels of single donors were 0.15 eV from measured ones on average, or 50% of their mean depth, and mostly too deep. The tests of the method as it's run here weren't blind: the calculation, and our rules for which values count, were refined after results on those cases had been seen, though nothing was fitted to them. With an earlier build of VASP, no larger supercell and the atoms held, a blind test missed our pass mark on 17 donors, whose depths were 0.19 eV from measured ones on average (79% of the mean depth)."}, "values": {"host_band_gap_eV": 1.45, "stable_charges": [1, 0], "transition_levels": [{"charges": "+1/0", "rests_on": "a hydrogen-like model with r²SCAN's band mass", "above_valence_band_eV": 1.45, "below_conduction_band_eV": 0.0, "kind": "shallow donor"}]}}}, "agreement": "The functionals r²SCAN+rVV10, HSE06 and DD-RSH-CAM agree that this defect can turn positive (a donor level), and that it is stable at a charge of +1 and 0. A level counts here however deep it is, and needn't dope the crystal. The one level that can be compared is (+1/0): r²SCAN+rVV10, HSE06 and DD-RSH-CAM make it shallow by the same hydrogen-like model, and differ by 1% of the gap. These results aren't independent: the hybrids start from r²SCAN+rVV10's structures and spins, or from each other's, and try no other charge, and r²SCAN+rVV10 takes HSE06's band edges.", "formation_energy_from_the_elements_in_mid_gap": {"about": "The guest comes from its element at 0 K, and any atom that it replaces returns to its own, so no compound limits their chemical potentials. The Fermi level is in the middle of HSE06's gap, and each method has its own lowest charge there. The elements have r²SCAN's structures and magnetic orders in each method, but for weak moments and moves worth under 0.05 eV, and any change that r²SCAN found in a larger supercell is added in each. Unless it's noted otherwise, the r²SCAN and rev-vdW-DF2 values are VASP's, shifted by our DFT code's difference from it on single points in r²SCAN. The HSE06 value comes from the same code and supercells as its levels, with no dispersion forces. The rev-vdW-DF2 value comes from single points in VASP on r²SCAN's structures and spins, at each charge within 0.5 eV of the lowest in r²SCAN. HSE06's and rev-vdW-DF2's formation energies haven't been checked against measurements.", "r²SCAN+rVV10": {"program": "VASP, shifted towards our DFT code", "charge": 1, "energy_eV": -0.69}, "HSE06": {"program": "our DFT code", "charge": 1, "energy_eV": -0.69, "by_charge_with_fermi_level_at_valence_band_top_eV": {"+1": -1.4}}, "rev-vdW-DF2": {"program": "VASP, shifted towards our DFT code", "charge": 1, "energy_eV": -0.55}, "agreement": {"on_the_sign": "they agree", "spread_eV": 0.14, "spread_as_percent_of_the_mean_size": 22}}, "explaining_quantities": {"about": "These are for the first supercell, and the charges that came out stable, except those whose energy is only an estimate. Each functional relaxes from the last one's structure, and stops once it's predicted to gain under 8 meV more (16 in r²SCAN, after its first step), so distances may be a few hundredths of an Å off its own minimum, or still the last one's. One k-point can split bonds that should be equal, by as much as 6% for a soft centre in a narrow gap, and so a splitting of that size doesn't show a real distortion. A guest's move off its site may be false too. Orbitals are Kohn–Sham ones at the supercell's one k-point, which misses the band edges, and count from that functional's own valence-band top with no correction for the cell's charge, so they aren't transition levels. The nearest atoms needn't all be bonded.", "host_band_edges_on_r²SCAN+rVV10's_structure_with_the_mean_potentials_aligned": {"r²SCAN+rVV10": {"valence_band_top_eV": 0.0, "conduction_band_bottom_eV": 1.06}, "HSE06": {"valence_band_top_eV": -0.24, "conduction_band_bottom_eV": 1.18}}, "host_static_permittivity_in_r²SCAN_principal_values": [12.5, 12.5, 12.5], "r²SCAN+rVV10": {"moments_and_shares": "within VASP's atomic spheres", "nearest_atoms_of_the_replaced_atom_Å": {"In": [2.55, 2.55, 2.55, 2.55]}, "by_charge": {"+1": {"no_atom_moved_in_this_functional": true, "nearest_atoms_Å": {"In": [2.69, 2.69, 2.71, 2.71]}, "guest_off_its_site_Å": 0.02, "largest_move_of_a_host_atom_Å": 0.16, "the_cell's_moment_μB": 0, "highest_filled_orbital": {"eV": -0.16, "percent_on_the_guest": 2}, "lowest_empty_orbital": {"eV": 1.94, "percent_on_the_guest": 9}}}}, "HSE06": {"moments_and_shares": "Hirshfeld's and Voronoi's, in our DFT code", "nearest_atoms_of_the_replaced_atom_Å": {"In": [2.55, 2.55, 2.55, 2.55]}, "by_charge": {"+1": {"no_atom_moved_in_this_functional": true, "nearest_atoms_Å": {"In": [2.69, 2.69, 2.71, 2.71]}, "guest_off_its_site_Å": 0.02, "largest_move_of_a_host_atom_Å": 0.16, "the_cell's_moment_μB": 0, "highest_filled_orbital": {"eV": -0.22, "percent_on_the_guest": 1}, "lowest_empty_orbital": {"eV": 2.4, "percent_on_the_guest": 8}}}}, "DD-RSH-CAM": {"moments_and_shares": "Hirshfeld's and Voronoi's, in our DFT code", "nearest_atoms_of_the_replaced_atom_Å": {"In": [2.55, 2.55, 2.55, 2.55]}, "by_charge": {"+1": {"no_atom_moved_in_this_functional": true, "nearest_atoms_Å": {"In": [2.69, 2.69, 2.71, 2.71]}, "guest_off_its_site_Å": 0.02, "largest_move_of_a_host_atom_Å": 0.16, "the_cell's_moment_μB": 0, "highest_filled_orbital": {"eV": -0.21, "percent_on_the_guest": 1}, "lowest_empty_orbital": {"eV": 2.5, "percent_on_the_guest": 8}}}}}, "structure": {"host": {"relaxed_in": "r²SCAN+rVV10", "relaxed_by": "our DFT code", "cell": {"a": 5.886}, "sites": [["In", "4a", 0, 0, 0], ["P", "4c", 0.25, 0.25, 0.25]], "starting_structure": "a measured one from the Crystallography Open Database"}, "defect_in_r²SCAN+rVV10": {"supercell_vectors_Å": [[-8.829, 0.0, 8.829], [0.0, 8.829, 8.829], [-8.829, 8.829, 0.0]], "the_16_nearest_atoms_from_the_guest_by_charge_Å": {"+1": [["In", 1.56, -1.54, 1.56], ["In", -1.57, -1.54, -1.56], ["In", -1.56, 1.58, 1.56], ["In", 1.55, 1.58, -1.56], ["P", 0.02, -2.94, -2.95], ["P", 2.95, -2.94, -0.02], ["P", -0.02, -2.94, 2.95], ["P", -2.95, -2.94, 0.01], ["P", -2.95, 0.0, 2.95], ["P", 2.95, 0.0, -2.95], ["P", 2.95, 0.04, 2.95], ["P", -2.96, 0.04, -2.96], ["P", -2.95, 2.97, -0.03], ["P", 0.02, 2.97, 2.95], ["P", 2.95, 2.97, 0.02], ["P", -0.03, 2.97, -2.96]]}}}, "notes": {"on all the methods": ["Charges from +1 to −3 were calculated, in a supercell of 54 atoms whose images lie 12.5 Å apart. There, at one mean-value k-point, away from Γ, VASP relaxed 26 defect structures with PBEsol, and then, with r²SCAN+rVV10, the best at each charge that the defect held. A relaxation stops, often at its first step in the second functional, once it is predicted to gain under 4 meV more in the first or 8 meV in the second (16 after its first step), and that gain is counted. One that runs out of steps may have up to 50 meV left. The size correction (after Kumagai and Oba) uses a static permittivity of 12.5. Of the structures in PBEsol, 4 began from random distortions, at a charge of +1. Where PBEsol left other forms near the best there, the lowest few were relaxed in r²SCAN+rVV10 too. Last, two in PBEsol began from the best structure of a nearby charge. That stage found no clearly lower state that is counted.", "At a charge of +1, it has 4 In at 2.70 Å, where P had 4 In at 2.55 Å.", "Only the nearest neighbours are listed, so longer bonds may be left out.", "Every value leaves out spin–orbit coupling, which in r²SCAN+rVV10 narrows the host's gap by 0.03 eV (3%).", "The host was relaxed with its symmetry kept. On a coarser k-mesh that both codes took, VASP's gap with the supercell's PAW files differs from our DFT code's in HSE06 by −0.004 eV (−0.2%), and in DD-RSH-CAM by −0.016 eV (−1.1%).", "DD-RSH-CAM's share of exact exchange comes from the electronic permittivity in r²SCAN, and wasn't made self-consistent. Fitted to the screening in the random-phase approximation on r²SCAN's bands, its inverse range is 1.20 Å⁻¹.", "The search can still miss a lower structure. In 91 settled defects of a random sample, twelve further random starting structures at each charge that they held lowered the least energy at some Fermi level by over 0.1 eV in 11, in r²SCAN's first supercell. The median of those falls was 0.4 eV (17% of the gap), and the largest 1.9 eV. Counting unstable charges too, 27 of 424 states fell by over 0.1 eV. This record's values include no such further random structures.", "To scale any error here, 0.1 eV is 7.1% of this crystal's gap in HSE06. The tests and other runs of ours that the methods' notes cite mostly used earlier builds of the programs."], "on r²SCAN+rVV10": ["Aligned by the mean electrostatic potential, HSE06's valence-band top lies 0.24 eV below r²SCAN+rVV10's, and its conduction-band bottom 0.12 eV above r²SCAN+rVV10's, whose gap is 1.06 eV with the supercell's settings. Unless it is said below, a deep level stays put while those edges move, so its depth changes by that edge's shift.", "With r²SCAN+rVV10, VASP also relaxed the states that are stable or nearly so in a larger supercell, of 128 atoms whose images lie 16.6 Å apart, and corrected them likewise. That changed their energies by −0.01 eV at +1. In that cell they and the perfect crystal were last relaxed with four k-points in place of one, which by itself changed their energies by up to 0.01 eV. The results include those changes, while the structures are the first cell's. Any other charge takes the change of the nearest one that was repeated. Counting from the valence-band top, the first cell alone gave (+1/0) shallow, under 0.01 eV from the conduction-band bottom by a hydrogen-like model.", "The level (+1/0) is shallow: no deeper state of its electron was found by a search that began in PBEsol, and a hydrogen-like model with a calculated band mass of 0.097 free-electron masses binds it by under 0.01 eV.", "With the Fermi level at the valence-band top, the formation energy is 3.58 eV at a charge of −1, 5.95 eV at −2 and 7.95 eV at −3. By these runs those charges are never stable, and in a larger cell the defect may not keep them.", "With the Fermi level less than 0.80 eV above the valence-band top its energy is below zero, so it would form until it had pushed the Fermi level back.", "The chemical potentials rest on energies at 0 K in r²SCAN+rVV10, by our DFT code, of the elements, the host and any competing phases, each relaxed within its symmetry and searched for lower magnetic states in small cells. Those phases were picked from lists of known and predicted crystals by earlier calculations and learned potentials' estimates, so one may have been missed. Unmeasured cells that seem to be only the host with a little of the guest weren't counted.", "The formation energy depends only on the difference between the two chemical potentials, and other pairs may give the same."], "on HSE06": ["Our DFT code then relaxed the perfect cell and five of the defect's structures in HSE06, on the same lattice but without dispersion forces. The perfect cell's atoms hardly moved. The valence-band top is the perfect cell's highest level, moved by HSE06's step from its k-point to the true top, and the gap of 1.4 eV is HSE06's by our DFT code.", "At each structure's end our DFT code searched for a lower electronic state, with the net spin free. The atoms were held in that search, so it can miss a state that is lower only once they have moved. For the states that count it found none more than 0.03 eV lower.", "With r²SCAN+rVV10, VASP also relaxed the states that are stable or nearly so in a larger supercell, of 128 atoms whose images lie 16.6 Å apart, and corrected them likewise. That changed their energies by −0.01 eV at +1. In that cell they and the perfect crystal were last relaxed with four k-points in place of one, which by itself changed their energies by up to 0.01 eV. HSE06 wasn't run in that cell, and its energies at those charges are given the same changes. Any other charge takes the change of the nearest one that was repeated.", "As the Fermi level rises through the gap, the defect's charge goes from +1 to 0. (+1/0) is shallow: no deeper state of its electron was found, and a hydrogen-like model with a calculated band mass of 0.097 free-electron masses binds it by under 0.01 eV. No negative state was found to be stable in the gap.", "Counting from the valence-band top, the study from r²SCAN+rVV10's energies, in the same gap, has (+1/0) shallow, under 0.01 eV from the conduction-band bottom by a hydrogen-like model.", "The defect's own relaxation in HSE06 gained 0.00 eV at +1, 0.00 eV at 0, 0.01 eV at −1, 0.01 eV at −2 and 0.01 eV at −3.", "A shallow level's depth isn't the hybrid's own, since the model takes the mass and permittivity that the study in r²SCAN used."], "on DD-RSH-CAM": ["Our DFT code then relaxed the perfect cell and five of the defect's structures in DD-RSH-CAM, on the same lattice but without dispersion forces. The perfect cell's atoms hardly moved. The valence-band top is the perfect cell's highest level, moved by DD-RSH-CAM's step from its k-point to the true top, and the gap of 1.5 eV is DD-RSH-CAM's by our DFT code. DD-RSH-CAM's share of exact exchange falls from 100% at short range to 10% at long range, which is the inverse of the crystal's electronic permittivity, and is half way between at 0.4 Å.", "At each structure's end our DFT code searched for a lower electronic state, with the net spin free. The atoms were held in that search, so it can miss a state that is lower only once they have moved. For the states that count it found none more than 0.03 eV lower.", "With r²SCAN+rVV10, VASP also relaxed the states that are stable or nearly so in a larger supercell, of 128 atoms whose images lie 16.6 Å apart, and corrected them likewise. That changed their energies by −0.01 eV at +1. In that cell they and the perfect crystal were last relaxed with four k-points in place of one, which by itself changed their energies by up to 0.01 eV. DD-RSH-CAM wasn't run in that cell, and its energies at those charges are given the same changes. Any other charge takes the change of the nearest one that was repeated.", "As the Fermi level rises through the gap, the defect's charge goes from +1 to 0. (+1/0) is shallow: no deeper state of its electron was found, and a hydrogen-like model with a calculated band mass of 0.097 free-electron masses binds it by under 0.01 eV. No negative state was found to be stable in the gap.", "Counting from the valence-band top, the study from r²SCAN+rVV10's energies, in HSE06's gap of 1.4 eV, has (+1/0) shallow, under 0.01 eV from the conduction-band bottom by a hydrogen-like model.", "The defect's own relaxation in DD-RSH-CAM gained 0.00 eV at +1, 0.00 eV at 0, 0.01 eV at −1, 0.01 eV at −2 and 0.01 eV at −3.", "A shallow level's depth isn't the hybrid's own, since the model takes the mass and permittivity that the study in r²SCAN used."]}, "run_times": ["HSE06 single point, with a search for lower states, in our DFT code (54 atoms): 141 s on 8 vCPUs (AMD EPYC).", "HSE06 relaxation, with a search for lower states, in our DFT code (54 atoms): 51 s on 8 vCPUs (AMD EPYC).", "HSE06 band edges of the host in our DFT code (2 atoms): 5 s on 16 vCPUs (AMD EPYC).", "HSE06 relaxation, with a search for lower states, in our DFT code, 5 runs (54 atoms): 13 to 32 s each on one H200.", "DD-RSH-CAM single point, with a search for lower states, in our DFT code (54 atoms): 185 s on 8 vCPUs (AMD EPYC).", "DD-RSH-CAM relaxation, with a search for lower states, in our DFT code (54 atoms): 76 s on 8 vCPUs (AMD EPYC).", "DD-RSH-CAM band edges of the host in our DFT code (2 atoms): 6 s on 16 vCPUs (AMD EPYC).", "DD-RSH-CAM relaxation, with a search for lower states, in our DFT code, 5 runs (54 atoms): 17 to 23 s each on one H200.", "HSE06 single point of a reference in our DFT code, 2 runs (3 to 4 atoms): 9 to 17 s each on 8 vCPUs (AMD EPYC).", "r²SCAN+rVV10 single point, with a search for lower states, in our DFT code, 2 runs (54 atoms): 26 to 87 s each on 8 vCPUs (AMD EPYC, Intel Xeon).", "r²SCAN+rVV10 single point of a reference in our DFT code, 2 runs (3 to 4 atoms): 3 to 10 s each on 8 vCPUs (AMD EPYC, Intel Xeon)."]}